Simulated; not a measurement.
{"formula": "YScMg4Zn2", "space_group": "P-4m2", "property": "optical response and colour of a metal", "method": {"name": "r²SCAN", "program": "dft", "known_error": "In our tests on 21 metals, its reflectance near 633 nm missed the measured one by 4 percentage points in the median, but by 19 to 28 in copper, TiN and AuAl₂, and in an earlier test by 38 in VN."}, "notes": ["The spectrum is that of independent particles, without local fields or spin–orbit coupling. The free electrons' damping isn't calculated, but taken as 0.1 eV. The transitions between bands are smeared by 0.1 eV, and their lifetimes, which would smooth peaks and dips, are left out.", "A reflectance is a flat surface's at normal incidence, and the colour is that of its mirror reflection in daylight. They and ε are means over polarisations. The film is free-standing and has that mean ε, and the sunlight is AM1.5G. The sphere is far smaller than the wavelength, and a value for a range is a mean over photon energy. The dip is the lowest clear local minimum from 390 to 750 nm, and its place is only rough.", "The lowest plasmon is taken as the first energy at which ε₁ rises through zero with an ε₂ under 2, or under 5 if that zero is sharp. The strongest peak of energy loss can lie far higher. Over 8 eV ε₁ often grazes zero, so the plasmon can be many eV wide, and another zero could have counted. Its energy hasn't been tested against measurement."], "values": {"unscreened_plasma_energy_of_free_electrons_eV": 4.66, "least_unscreened_plasma_energy_over_polarisations_eV": 4.54, "polarisation_of_plasmon_and_onset": "none, as they are those of the mean ε", "lowest_plasmon_eV": 11.88, "interband_onset_eV": null, "reflectance_percent": {"450 nm": 53, "550 nm": 53, "633 nm": 54, "650 nm": 55}, "permittivity_at_633_nm": {"ε1": -1.6, "ε2": 19}, "dip_in_reflectance": {"wavelength_nm": 520, "reflectance_percent": 51}, "interband_ε2": {"0.5 eV": 9.6, "0.75 eV": 15, "1 eV": 28, "1.25 eV": 31, "1.5 eV": 24, "2 eV": 18, "3 eV": 17, "5 eV": 5.1}, "plasmonic_quality_−ε1/ε2_at_633_nm": 0.09, "colour_CIELAB": {"L*": 78, "a*": 1, "b*": 1, "C*": 1}, "sunlight_absorbed_by_an_opaque_piece_percent": 42, "daylight_through_a_10_nm_film_percent": 25, "width_of_hyperbolic_range_eV": 0.0, "absorption_of_a_small_sphere_in_water_um2_per_um3": {"400 to 700 nm": 15, "700 to 1350 nm": 5.4}, "mean_interband_ε2_from_800_to_2500_nm": 23}, "structure": {"cell": {"a": 4.882, "c": 6.928}, "sites": [["Y", "1a", 0, 0, 0], ["Sc", "1c", 0.5, 0.5, 0.5], ["Mg", "1b", 0.5, 0.5, 0], ["Mg", "1d", 0, 0, 0.5], ["Mg", "2g", 0, 0.5, 0.2638], ["Zn", "2g", 0, 0.5, 0.7359]], "relaxed_in": "r²SCAN", "starting_structure": "a calculated one from the Open Quantum Materials Database"}, "ground_state": {"method": "r²SCAN", "program": "dft", "energy_above_hull_meV_per_atom": 61, "magnetic_order": "none"}, "notes_on_the_results": {"notes": ["The free electrons' plasma energy is 4.66 eV (4.7 across c and 4.5 along c). The mean ε₁ first rises through zero at 0.82 eV, but with an ε₂ of 22 that is too damped to count as a plasmon. The lowest zero that is sharp, or has little loss, is the plasmon at 11.88 eV.", "Up to 8 eV, the mean ε₂ of the transitions between bands has a local peak of 32 at 1.2 eV. It is already over 1 at 0.3 eV, the lowest energy that is looked at, so no onset is given. A clear window, in which it stays under 1 just above the plasmon, is looked for only where the plasmon lies under 5 eV.", "At 633 nm, depending on the polarisation, it reflects 54% across c and 56% along c, a contrast of 2 points.", "The absorption of a small sphere of it in water has no strong, clear peak between 0.5 and 5 eV, but rises to 93 μm² per μm³ by 5 eV. The sphere's plasmon needs ε₁ near −3.5 and a small ε₂."]}, "run_times": {"this_property": ["r²SCAN single point with independent-particle optics (8 atoms, 392 k-points, 196-point k-mesh for the optics, 102 bands, k·p interpolation between the k-points): 66 s on 4 vCPUs (AMD EPYC)."]}}